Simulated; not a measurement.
{"material": "amorphous SiO₂/largely crystalline HfO₂ with an oxide layer of 75% Pb and 25% Ce", "family": "dipole layers between amorphous silica and largely crystalline hafnia", "design": {"dopant": "Pb", "codopant": "Ce", "share": 25}, "added_cations_1e14_per_cm2": {"Ce": 1.81, "Pb": 5.44}, "method": "Learned potentials made this structure. NEP89 quenched the two films, and PET-MAD relaxed them, and then, with every mass set to 25 u, melted the middle of the stack at 5000 K, held it at 3200 K for 4.5 ps, cooled it to 1400 K in 9 ps and then to 100 K, and relaxed it. r²SCAN at 500 eV (PAW, Γ point, dipole correction) then relaxed it for up to 12 steps, towards 0.12 eV/Å. Atoms tagged 0 stayed where the potentials put them, and those tagged 2 moved as one body. The undoped stacks' and crystalline oxides' values were calculated beforehand in the DFT code, with the same PAW files. A threshold shift is the vacuum step of a blank, which is the same stack with a layer of HfO₂, less this stack's.", "check_against_measurements": "This method missed its check: for six elements, differences between mean shifts were 0.32 V off, where 0.25 was allowed and predicting no change gives 0.44. That supports a large change's direction, and not its size. The other quantities are unchecked. No measured shift was compared for Ce. No measured shift was compared for Pb.", "limits": "There is no silicon channel, gate metal or fixed charge, and the layer was put at the interface by hand. The potentials have no explicit long-range electrostatics. PET-MAD's energies favour large dipoles more than r²SCAN's do, so it probably exaggerates differences between layers. The slab's free faces can set its gap. The melt's height is fixed by an assumed volume for each oxide, which the added thickness mostly repeats.", "note": "This is one small glass. Its step scatters from glass to glass by 0.6 to 1.2 V, depending on the layer, so only the mean of many is a prediction. A state's shares are as the DFT code divides it among the atoms, and another division would give other shares.", "zero_of_the_shifts": "The blank only adds HfO₂ to HfO₂, which should shift nothing, yet its vacuum step lies 0.26 ± 0.05 V from that of the stack with no layer, for an unknown cause. So the zero of these shifts is unsure by about that much, and those from the blank were mostly more negative than the measured ones.", "threshold_shift_of_all_cells_V": {"mean": -0.707, "standard_error": 0.065, "cells": 122, "mean_from_the_stack_with_no_layer": -0.448}, "r2SCAN": {"vacuum_step_hafnia_less_silica_eV": -1.446, "slab_gap_eV": 1.199, "highest_filled_state_shares": {"O": 0.72, "Si": 0.02, "Hf": 0.02, "Ce": 0.01, "Pb": 0.23}, "lowest_empty_state_shares": {"O": 0.03, "Si": 0.0, "Hf": 0.0, "Ce": 0.97, "Pb": 0.0}, "threshold_shift_V": 0.698, "largest_force_left_eV_per_angstrom": 0.104, "dopants": {"Ce": {"effective_coordination_number": 4.8, "oxygen_bond_angstrom": 2.213, "share_of_its_oxygens_on_Si": 0.7, "share_of_its_oxygens_on_Hf": 0.2}, "Pb": {"effective_coordination_number": 3.58, "oxygen_bond_angstrom": 2.354, "share_of_its_oxygens_on_Si": 0.27, "share_of_its_oxygens_on_Hf": 0.73}}, "Si_O_Si_bridges": 43, "oxygens_on_one_Si": 10, "O_O_bonds": 0}, "structure_from_the_learned_potentials": {"cell_angstrom": [10.5, 10.5, 29.0], "elements": "O Si Si O Si Si O O O O O O O O Si Si O Si O O Si O Si O O O O O O O O O Si Si Si Si O Si O O O O O O O O O Si Si Si O O Si O Si Si Si O O Si O Si O O O O O O O O Si O O O O Hf O Hf Hf O O Hf O O Hf O O O O O O O O O Hf O O O O Hf Hf O Hf Hf Hf O O Hf O Hf O O Hf Hf Hf O Hf O Hf Hf O Hf O O O O O O O O O O O O Hf O O Hf O O Hf Hf O O O Ce Pb O O O O Ce Pb Pb O Pb Pb O O O Pb O", "tags": "001111010100100111101010100001111000001110011111100001000101111000001001212112212111211222221112121212211222212222211212111111122121111222211212111111111111111111", "positions_angstrom": [[3.792, 8.636, 7.432], [7.759, 6.128, 5.699], [9.849, 1.126, 9.247], [5.024, 3.57, 16.265], [10.425, 8.774, 8.676], [7.376, 8.024, 13.053], [2.529, 9.743, 5.502], [4.126, 5.242, 9.651], [0.84, 8.974, 7.306], [9.618, 7.361, 8.765], [9.82, 1.981, 7.834], [0.315, 0.647, 5.814], [0.949, 8.783, 9.915], [5.934, 2.507, 5.408], [5.158, 8.145, 8.173], [6.011, 9.504, 10.775], [7.835, 3.922, 11.754], [3.163, 1.163, 8.806], [6.648, 4.288, 14.133], [5.305, 6.587, 7.791], [1.685, 10.05, 10.66], [7.894, 6.068, 7.31], [4.24, 5.142, 11.264], [7.062, 10.428, 5.362], [6.555, 2.92, 9.597], [6.581, 5.103, 5.25], [7.075, 1.338, 7.56], [5.059, 8.904, 5.125], [7.426, 7.683, 5.29], [5.248, 8.451, 9.758], [8.533, 8.768, 13.887], [6.415, 0.327, 9.913], [8.016, 3.464, 10.187], [0.003, 4.905, 5.837], [1.467, 10.311, 6.587], [2.9, 5.617, 5.632], [6.392, 8.9, 7.43], [5.436, 4.038, 5.716], [3.893, 3.557, 11.596], [9.398, 1.694, 18.348], [8.93, 2.115, 10.164], [0.161, 3.307, 5.684], [8.515, 2.015, 5.511], [5.73, 5.402, 11.808], [1.996, 9.41, 12.116], [0.649, 0.824, 10.225], [2.735, 2.593, 9.454], [6.358, 3.216, 15.389], [6.128, 1.513, 8.833], [7.073, 1.446, 5.942], [10.377, 5.223, 7.436], [4.625, 1.343, 8.14], [3.629, 8.592, 5.796], [8.65, 4.776, 9.416], [6.535, 8.962, 5.791], [9.963, 1.967, 6.214], [4.356, 5.309, 8.055], [2.612, 1.453, 11.842], [9.2, 5.596, 5.116], [2.447, 2.834, 11.022], [3.068, 10.416, 9.829], [7.03, 4.995, 12.69], [9.424, 10.084, 8.817], [1.372, 5.433, 5.164], [4.016, 4.548, 5.044], [2.956, 5.472, 7.257], [5.168, 4.098, 7.331], [2.117, 0.875, 7.661], [7.21, 8.689, 11.52], [3.246, 7.139, 5.224], [9.157, 5.873, 8.289], [7.586, 3.16, 16.455], [4.281, 7.508, 23.955], [6.212, 1.241, 17.967], [0.783, 10.322, 23.911], [6.022, 0.049, 19.76], [4.273, 9.285, 20.342], [0.783, 3.702, 22.421], [4.283, 8.954, 22.433], [4.439, 6.592, 20.384], [6.035, 5.117, 21.939], [0.88, 8.097, 18.086], [0.756, 2.105, 16.489], [3.694, 0.029, 14.298], [4.282, 3.701, 22.423], [5.891, 8.065, 13.714], [0.998, 1.307, 19.607], [6.035, 10.367, 21.949], [0.782, 5.067, 23.896], [7.78, 10.321, 23.91], [7.785, 5.068, 23.896], [2.533, 5.116, 21.94], [5.685, 3.643, 19.003], [6.017, 8.948, 18.442], [2.523, 0.02, 19.888], [7.78, 2.264, 23.951], [0.761, 10.315, 15.057], [7.78, 7.508, 23.954], [0.31, 7.533, 16.308], [6.032, 6.363, 23.526], [9.481, 5.28, 19.859], [4.28, 2.262, 23.954], [0.783, 8.955, 22.436], [4.341, 2.498, 17.957], [7.636, 2.721, 18.55], [2.533, 2.587, 22.138], [9.533, 7.841, 22.144], [7.782, 8.954, 22.434], [9.531, 10.367, 21.954], [7.988, 8.051, 18.504], [6.032, 7.84, 22.143], [2.532, 10.368, 21.951], [9.532, 6.362, 23.526], [9.531, 1.12, 23.535], [2.532, 6.363, 23.526], [0.744, 9.298, 20.245], [0.679, 2.945, 18.428], [0.782, 2.264, 23.95], [9.535, 0.181, 19.826], [6.032, 1.116, 23.532], [4.178, 1.251, 19.643], [2.208, 1.188, 15.396], [9.96, 7.036, 19.022], [2.807, 2.675, 14.218], [2.416, 6.798, 18.233], [5.172, 6.299, 17.963], [2.602, 9.32, 18.292], [9.531, 2.588, 22.14], [4.286, 10.32, 23.907], [9.512, 9.512, 18.115], [4.283, 5.067, 23.896], [2.614, 3.465, 18.05], [7.669, 1.264, 20.05], [3.648, 0.993, 16.774], [5.928, 5.474, 19.771], [9.533, 5.116, 21.938], [6.03, 2.588, 22.139], [7.781, 3.703, 22.421], [2.533, 7.842, 22.143], [0.536, 4.001, 20.21], [4.109, 7.777, 18.877], [2.532, 1.118, 23.533], [7.886, 9.293, 20.267], [0.782, 7.508, 23.954], [3.236, 6.06, 12.133], [4.432, 1.51, 12.96], [1.703, 4.691, 13.365], [7.824, 6.393, 12.944], [6.047, 1.771, 14.648], [5.003, 10.048, 11.932], [7.616, 6.494, 19.726], [3.758, 8.313, 13.162], [9.241, 5.757, 16.025], [9.437, 0.662, 16.141], [1.265, 3.803, 11.451], [3.479, 5.59, 16.499], [5.517, 10.309, 16.003], [7.877, 3.988, 20.217], [7.883, 7.142, 16.821], [9.543, 4.295, 18.077], [0.266, 8.384, 14.045], [3.164, 7.527, 14.834]]}, "structure_after_r2SCAN": {"cell_angstrom": [10.5, 10.5, 29.0], "elements": "O Si Si O Si Si O O O O O O O O Si Si O Si O O Si O Si O O O O O O O O O Si Si Si Si O Si O O O O O O O O O Si Si Si O O Si O Si Si Si O O Si O Si O O O O O O O O Si O O O O Hf O Hf Hf O O Hf O O Hf O O O O O O O O O Hf O O O O Hf Hf O Hf Hf Hf O O Hf O Hf O O Hf Hf Hf O Hf O Hf Hf O Hf O O O O O O O O O O O O Hf O O Hf O O Hf Hf O O O Ce Pb O O O O Ce Pb Pb O Pb Pb O O O Pb O", "tags": "001111010100100111101010100001111000001110011111100001000101111000001001212112212111211222221112121212211222212222211212111111122121111222211212111111111111111111", "positions_angstrom": [[3.792, 8.636, 7.432], [7.759, 6.128, 5.699], [9.802, 1.127, 9.234], [4.802, 3.797, 16.041], [10.419, 8.78, 8.668], [7.315, 8.105, 12.989], [2.529, 9.743, 5.502], [4.017, 5.306, 9.627], [0.84, 8.974, 7.306], [9.626, 7.36, 8.765], [9.82, 1.981, 7.834], [0.315, 0.647, 5.814], [0.949, 8.815, 9.903], [5.934, 2.507, 5.408], [5.158, 8.145, 8.173], [5.961, 9.565, 10.75], [7.771, 3.976, 11.716], [3.16, 1.194, 8.79], [6.463, 4.477, 13.971], [5.305, 6.587, 7.791], [1.657, 10.106, 10.626], [7.894, 6.068, 7.31], [4.175, 5.242, 11.23], [7.062, 10.428, 5.362], [6.524, 2.964, 9.564], [6.581, 5.103, 5.25], [7.075, 1.338, 7.56], [5.059, 8.904, 5.125], [7.426, 7.683, 5.29], [5.213, 8.488, 9.753], [8.447, 8.852, 13.838], [6.392, 0.385, 9.915], [7.986, 3.484, 10.162], [0.003, 4.905, 5.837], [1.467, 10.311, 6.587], [2.9, 5.617, 5.632], [6.392, 8.9, 7.43], [5.436, 4.038, 5.716], [3.828, 3.655, 11.555], [9.159, 2.018, 18.115], [8.877, 2.117, 10.153], [0.161, 3.307, 5.684], [8.515, 2.015, 5.511], [5.699, 5.528, 11.631], [1.961, 9.513, 12.092], [0.611, 0.857, 10.195], [2.733, 2.643, 9.392], [6.157, 3.437, 15.223], [6.118, 1.545, 8.815], [7.073, 1.446, 5.942], [10.377, 5.223, 7.436], [4.625, 1.343, 8.14], [3.629, 8.592, 5.796], [8.65, 4.78, 9.41], [6.535, 8.962, 5.791], [9.963, 1.967, 6.214], [4.356, 5.309, 8.055], [2.528, 1.558, 11.765], [9.2, 5.596, 5.116], [2.397, 2.938, 10.939], [3.059, 10.466, 9.832], [6.96, 5.12, 12.555], [9.402, 10.08, 8.809], [1.372, 5.433, 5.164], [4.016, 4.548, 5.044], [2.956, 5.472, 7.257], [5.168, 4.098, 7.331], [2.117, 0.875, 7.661], [7.183, 8.78, 11.471], [3.246, 7.139, 5.224], [9.157, 5.873, 8.289], [7.384, 3.446, 16.277], [4.032, 7.87, 23.702], [5.982, 1.531, 17.75], [0.534, 10.684, 23.658], [5.786, 0.358, 19.53], [4.024, 9.605, 20.086], [0.534, 4.065, 22.168], [4.034, 9.316, 22.18], [4.212, 6.912, 20.153], [5.786, 5.48, 21.686], [0.641, 8.398, 17.868], [0.552, 2.365, 16.256], [3.53, 0.187, 14.195], [4.033, 4.064, 22.17], [5.824, 8.105, 13.627], [0.752, 1.628, 19.369], [5.786, 10.73, 21.696], [0.533, 5.43, 23.643], [7.531, 10.684, 23.657], [7.536, 5.431, 23.643], [2.284, 5.478, 21.687], [5.429, 3.952, 18.781], [5.787, 9.258, 18.197], [2.285, 0.349, 19.637], [7.531, 2.626, 23.698], [0.593, 10.485, 14.927], [7.531, 7.871, 23.701], [0.092, 7.698, 16.131], [5.782, 6.726, 23.273], [9.241, 5.609, 19.61], [4.031, 2.624, 23.701], [0.534, 9.318, 22.183], [4.1, 2.796, 17.746], [7.39, 3.019, 18.351], [2.284, 2.95, 21.885], [9.284, 8.203, 21.891], [7.533, 9.317, 22.182], [9.282, 10.73, 21.701], [7.77, 8.35, 18.271], [5.782, 8.203, 21.89], [2.283, 10.731, 21.698], [9.283, 6.725, 23.273], [9.282, 1.483, 23.282], [2.283, 6.726, 23.273], [0.501, 9.634, 19.997], [0.438, 3.264, 18.197], [0.533, 2.626, 23.697], [9.305, 0.506, 19.575], [5.783, 1.479, 23.28], [3.946, 1.572, 19.432], [2.023, 1.37, 15.259], [9.718, 7.39, 18.844], [2.666, 2.826, 14.072], [2.157, 7.085, 18.055], [4.924, 6.61, 17.725], [2.334, 9.631, 18.046], [9.282, 2.951, 21.887], [4.037, 10.682, 23.654], [9.283, 9.832, 17.847], [4.034, 5.43, 23.643], [2.373, 3.741, 17.843], [7.43, 1.591, 19.836], [3.448, 1.222, 16.634], [5.695, 5.791, 19.519], [9.284, 5.478, 21.685], [5.781, 2.951, 21.886], [7.532, 4.065, 22.168], [2.284, 8.204, 21.89], [0.289, 4.322, 19.97], [3.849, 8.067, 18.652], [2.283, 1.481, 23.28], [7.644, 9.626, 20.012], [0.533, 7.87, 23.702], [3.2, 6.141, 12.15], [4.337, 1.615, 12.881], [1.564, 4.769, 13.271], [7.787, 6.491, 12.82], [5.91, 1.967, 14.509], [4.952, 10.108, 11.909], [7.372, 6.821, 19.497], [3.696, 8.425, 13.126], [8.983, 5.985, 15.764], [9.236, 0.932, 15.873], [1.207, 3.912, 11.317], [3.212, 5.887, 16.311], [5.347, 10.492, 15.92], [7.631, 4.334, 19.962], [7.656, 7.364, 16.641], [9.364, 4.651, 17.817], [0.179, 8.524, 13.933], [3.072, 7.785, 14.88]]}, "run_times": ["melt and quench of 2 cells with the learned potential PET-MAD, 64 runs (162 atoms): 2,190 to 7,304 s each on 4 vCPUs (AMD EPYC, Intel Xeon).", "r²SCAN relaxation, 128 runs (162 atoms): 320 to 14,587 s each on 16 vCPUs (AMD EPYC, Intel Xeon).", "HSE06 single point, 3 runs (162 atoms): 591 to 923 s each on 16 vCPUs (AMD EPYC)."]}